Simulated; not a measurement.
{"formula": "Sr2Ag2NiO2Se2", "space_group": "I4/mmm", "property": "electronic permittivity and Born charges", "method": {"name": "HSE06 perturbation theory, with the ions held, on the structure from r²SCAN, in its magnetic order and averaged over that order's domains", "program": "dft", "known_error": "In our tests of HSE06 on 15 magnetic insulators, beside four in which it gave no value or didn't finish, the electronic permittivity was typically 6% from the measured one, and no crystal's mean error was much over 10%, except in two compounds of Eu, whose values were 20 and 51% too high."}, "notes": ["The indices and the reflectance, at normal incidence, hold well below the gap and above the vibrations, and the polarisability is by Clausius and Mossotti's relation. A single permittivity is a mean over directions, and the single index and the reflectance follow from the mean electronic permittivity. The principal indices are listed lowest first, and the birefringence is their spread.", "Tensors have x along a and y in the plane of a and b, and a Born tensor is that of the atom at its site's listed position, with a row for each direction of the field.", "The structure's stability wasn't tested in HSE06.", "The remaining notes are on the crystal's structure and ground state.", "r²SCAN can choose the wrong magnetic order, or give one to a crystal that really has none."], "caution": "Some of these results are doubtful; see the notes after them.", "structure": {"cell": {"a": 4.102, "c": 19.357}, "sites": [["Ag", "4d", 0, 0.5, 0.25], ["Sr", "4e", 0, 0, 0.4187], ["Ni", "2a", 0, 0, 0], ["O", "4c", 0, 0.5, 0], ["Se", "4e", 0, 0, 0.1537]], "relaxed_in": "r²SCAN", "starting_structure": "a calculated one from the Open Quantum Materials Database"}, "values": {"electronic_permittivity": 6.23, "refractive_index": 2.5, "principal_refractive_indices": [2.438, 2.438, 2.61], "birefringence": 0.172, "reflectance_below_the_gap": 0.183, "electronic_polarisability_Å3_per_formula_unit": 24.7, "electronic_permittivity_tensor": [[5.94, 0, 0], [0, 5.94, 0], [0, 0, 6.81]], "born_charges_e": [{"site": "Ag", "mean": 1.07, "tensor": [[1.14, 0, 0], [0, 1.14, 0], [0, 0, 0.93]]}, {"site": "Sr", "mean": 2.76, "tensor": [[2.65, 0, 0], [0, 2.65, 0], [0, 0, 2.97]]}, {"site": "Ni", "mean": 2.36, "tensor": [[2.04, 0, 0], [0, 2.04, 0], [0, 0, 2.99]]}, {"site": "O", "mean": -2.71, "tensor": [[-2.22, 0, 0], [0, -3.0, 0], [0, 0, -2.92]]}, {"site": "Se", "mean": -2.29, "tensor": [[-2.2, 0, 0], [0, -2.2, 0], [0, 0, -2.47]]}]}, "ground_state": {"method": "r²SCAN", "program": "dft", "energy_above_hull_meV_per_atom": 22, "magnetic_order": "antiferromagnetic"}, "notes_on_the_results": {"notes": ["Those differ slightly, which adds to the error of any difference between the runs, and can by itself fail a check.", "The field's first k-mesh was too coarse, so HSE06's response is from a finer one.", "Where the gap without exact exchange is narrow or closed, as it is here, HSE06's electronic permittivity can be far off.", "The remaining notes are on the crystal's structure and ground state.", "Without a U, the gap in r²SCAN of a compound with moments on an open d shell can be several times too narrow."]}, "run_times": {"this_property": ["HSE06 single point (18 atoms, 32 k-points, spin-polarised): 53 s on 16 vCPUs (AMD EPYC).", "HSE06 DFPT permittivity and Born charges with their ground state (18 atoms, 32 k-points, spin-polarised): 41 min on 32 vCPUs (AMD EPYC).", "PBEsol+U single point (18 atoms, 32 k-points, spin-polarised): 20 s on 4 vCPUs (AMD EPYC).", "PBEsol+U search for the lowest filling of the orbitals, 2 runs (18 atoms, 15 k-points, spin-polarised, light settings): 10 s to 2.7 min each on 4 vCPUs (AMD EPYC).", "PBEsol+U single point, 8 runs (18 atoms, spin-polarised): from 13 s (24 k-points, light settings) to 57 s (128 k-points) on 4 vCPUs (AMD EPYC), summing to 3.2 min.", "PBEsol+U single point with band energies, 4 runs (18 atoms, 128 k-points, spin-polarised): from 18 s (bands at 5 k-points) to 27 s (bands at 83 k-points) on 16 vCPUs (AMD EPYC), summing to 81 s.", "HSE06 DFPT permittivity and Born charges with their ground state (18 atoms, 100 k-points, further k-points of its own for the field's response, spin-polarised): 33 min on 32 vCPUs (AMD EPYC).", "Together these used 40 vCPU-hours."]}}